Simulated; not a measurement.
{"material": "amorphous Si₄₀B₃₇C₂₃ at 2.239 g/cm³", "family": "covalent amorphous films", "design": {"base": "Si", "second": "C", "second_percent": 23, "third": "B", "third_percent": 37, "fourth": null, "fourth_percent": 0, "packing": 90}, "nominal_atomic_percent": {"B": 37.0, "C": 23.0, "Si": 40.0}, "method": "One cell of this glass, which learned potentials quenched from the melt and DFT then relaxed. One cell's values scatter about the glass's. Springs hindered gas molecules from forming while it was hot, and where there is Si they also hinder any O from bonding to C or H. The density is an input. So fast a quench leaves far more dangling bonds than a real film has, and the composition may really crystallise or unmix. VASP then calculated the cells in r²SCAN+rVV10 at one k-point, without spin. A cell counts as relaxed if no force is over 0.15 eV/Å. A learned potential proposes how the ions follow a strain or a field, and directions in which it slides are pinned. That can leave one cell's modulus a fifth too high. The moduli are Voigt's averages, an upper bound. Neighbours are counted within 0.4 Å of the sum of their covalent radii but not across four-membered rings, and their means are over the atoms other than hydrogen. The mean bond length averages each kind of bond's median, and leaves out bonds to hydrogen. The formation energy is from the elements' crystals and molecules, whose runs had their own cutoff and k-meshes, with no correction. The electrons' responses are plain r²SCAN's. The spectrum is of independent electrons on a finer mesh, with the empty bands raised by HSE06's shift. The index is at 633 nm, from ε∞ in a finite field, with that spectrum's dispersion. A defect's absorption can pull a cell's index below √ε∞.", "check_against_measurements": {"summary": "Against measurements on deposited films, at their measured densities, this method's mean error, and its root-mean-square error in a change, were: Young's modulus 15% high and 31% (9 cases, and 4 with no value); index 31% high and 76% (10 cases, and 7 with no value); dielectric constant κ 4% low and 23% (13 cases, and 1 with no value). Over amorphous materials of all sorts, they were 1% high and 2% for 50 bond lengths, and 1% high and 13% for 53 coordination numbers. The index did no better than predicting no change. No formation energy or thermal conductivity was compared.", "properties": {"Young's modulus": {"bar": "missed, with an error in a change of 31%, against a bar of 22% and 143% for predicting no change", "least_change_taken_as_resolved": "37%"}, "dielectric constant κ": {"bar": "missed, with an error in a change of 23%, against a bar of 15% and 40% for predicting no change", "least_change_taken_as_resolved": "27%"}, "mean bond length": {"bar": "missed, with an error in a change of 2.7% among films, against a bar of 2% and 22% for predicting no change", "least_change_taken_as_resolved": "4%"}, "mean coordination number": {"bar": "missed, with an error in a change of 13% (15% among films), against a bar of 10% and 69% for predicting no change", "least_change_taken_as_resolved": "17%"}}, "failed": {"refractive index": "an error in a change of 76%, against a bar of 3.5% and 18% for predicting no change"}}, "doubts": ["Its gap in r²SCAN is under 0.25 eV on the spectrum's finer mesh, and defect levels often inflate such a cell's ε∞, which here is 18.5."], "atoms_in_the_cell": {"B": 36, "C": 23, "Si": 39}, "density_g_per_cm3": 2.239, "youngs_modulus_gpa": 171.027, "mean_coordination": 4.061, "mean_bond_length_angstrom": 1.94, "formation_energy_ev_per_atom": 0.374, "pressure_gpa": -5.032, "bulk_modulus_gpa": 97.868, "shear_modulus_gpa": 70.746, "electronic_dielectric_constant": 18.462, "hse06_gap_between_levels_at_gamma_ev": 0.367, "failures": ["It gave no ions' response. The learned potential, which proposes the ions' moves, kept sliding into other minima."], "structure_from_the_learned_potential": {"cubic_cell_side_angstrom": 10.93, "positions_angstrom": {"B": [[5.496, 2.837, 2.693], [10.147, 9.673, 3.016], [0.185, 2.982, 4.878], [9.909, 6.919, 7.204], [2.753, 10.063, 9.372], [7.723, 9.672, 5.242], [3.921, 2.469, 1.988], [7.569, 2.218, 0.532], [8.528, 1.111, 10.554], [6.912, 2.329, 6.874], [10.673, 5.631, 5.301], [4.717, 3.872, 1.172], [2.351, 2.602, 10.585], [8.545, 4.271, 5.218], [3.994, 1.084, 0.889], [1.17, 0.827, 0.607], [9.551, 10.754, 6.739], [0.142, 0.157, 4.938], [7.87, 2.07, 8.305], [4.119, 4.254, 5.738], [9.432, 0.714, 8.303], [2.259, 7.296, 5.736], [8.438, 9.089, 3.806], [5.202, 1.11, 2.153], [2.465, 4.494, 5.17], [7.284, 0.595, 7.158], [6.898, 1.7, 2.141], [8.618, 10.59, 3.068], [1.35, 5.833, 5.582], [2.428, 6.224, 4.408], [3.899, 2.669, 0.175], [2.628, 8.459, 0.444], [5.118, 1.649, 10.233], [0.621, 1.157, 2.324], [8.261, 5.998, 5.343], [6.857, 1.559, 9.973]], "C": [[10.451, 1.643, 5.305], [9.441, 2.358, 8.396], [3.091, 1.955, 7.667], [1.08, 2.019, 10.202], [9.163, 2.254, 0.44], [9.616, 6.775, 5.685], [5.807, 1.153, 6.896], [1.726, 8.337, 1.771], [2.67, 0.075, 0.896], [10.853, 7.694, 8.112], [2.786, 9.914, 10.914], [1.791, 3.1, 4.69], [10.712, 9.933, 6.041], [10.107, 4.238, 4.826], [0.531, 10.782, 3.399], [8.16, 0.011, 6.019], [9.301, 0.005, 9.751], [7.502, 3.029, 5.474], [1.302, 10.345, 8.803], [8.233, 1.125, 3.009], [5.239, 5.172, 5.037], [4.092, 9.998, 8.583], [2.441, 8.481, 6.516]], "Si": [[9.873, 4.301, 2.917], [4.28, 6.394, 3.969], [6.438, 6.43, 5.688], [1.227, 4.628, 7.213], [5.362, 8.264, 3.036], [0.042, 10.325, 10.349], [1.07, 6.322, 8.838], [6.71, 3.839, 1.293], [0.907, 9.156, 7.363], [3.077, 6.96, 9.995], [10.791, 2.398, 7.135], [2.173, 10.061, 2.615], [8.544, 1.492, 4.901], [4.959, 8.481, 9.42], [7.071, 8.512, 8.442], [2.017, 2.669, 2.799], [9.499, 6.792, 0.303], [9.734, 2.038, 2.17], [10.276, 2.903, 10.043], [7.523, 10.726, 9.114], [9.051, 7.294, 8.952], [3.209, 2.247, 5.677], [2.052, 6.605, 2.458], [3.413, 3.827, 7.617], [8.164, 5.646, 1.923], [9.941, 8.558, 5.002], [5.882, 3.495, 4.553], [4.596, 0.997, 8.363], [4.562, 10.504, 3.368], [6.196, 8.641, 6.27], [1.487, 1.312, 8.416], [0.039, 5.096, 10.602], [1.003, 4.645, 1.775], [3.907, 5.771, 1.005], [3.972, 9.452, 6.781], [10.8, 8.683, 1.297], [4.639, 0.413, 5.552], [4.725, 8.042, 0.78], [7.504, 7.314, 3.466]]}}, "structure_relaxed_by_dft": {"cubic_cell_side_angstrom": 10.93, "positions_angstrom": {"B": [[5.5, 2.874, 2.794], [10.116, 9.669, 2.924], [0.177, 2.992, 4.866], [9.898, 6.952, 7.175], [2.784, 10.095, 9.387], [7.755, 9.718, 5.167], [3.959, 2.518, 2.02], [7.604, 2.242, 0.48], [8.632, 1.098, 10.608], [6.894, 2.317, 6.846], [10.651, 5.64, 5.288], [4.732, 3.863, 1.148], [2.433, 2.515, 10.558], [8.512, 4.288, 5.231], [3.694, 1.126, 1.065], [1.055, 0.8, 0.554], [9.569, 10.726, 6.762], [0.11, 0.17, 4.92], [7.865, 1.963, 8.287], [4.099, 4.286, 5.818], [9.48, 0.643, 8.329], [2.424, 7.296, 5.619], [8.467, 9.066, 3.776], [5.196, 1.175, 2.284], [2.409, 4.504, 5.211], [7.258, 0.572, 7.12], [6.857, 1.721, 2.205], [8.621, 10.591, 3.075], [1.314, 5.796, 5.653], [2.275, 6.159, 4.395], [4.028, 2.551, 0.111], [2.681, 8.461, 0.447], [5.233, 1.775, 10.021], [0.618, 1.155, 2.303], [8.246, 6.005, 5.31], [6.932, 1.591, 9.946]], "C": [[10.44, 1.654, 5.303], [9.443, 2.286, 8.394], [3.107, 1.917, 7.639], [1.113, 2.006, 10.193], [9.18, 2.275, 0.474], [9.598, 6.787, 5.659], [5.812, 1.129, 6.813], [1.748, 8.292, 1.767], [2.611, 0.013, 1.012], [10.874, 7.685, 8.073], [2.792, 9.933, 10.923], [1.777, 3.115, 4.67], [10.72, 9.912, 6.018], [10.082, 4.252, 4.817], [0.495, 10.791, 3.39], [8.182, 0.005, 6.018], [9.308, 10.899, 9.787], [7.466, 3.082, 5.522], [1.334, 10.317, 8.782], [8.227, 1.153, 3.034], [5.17, 5.269, 5.117], [4.127, 10.002, 8.59], [2.478, 8.461, 6.465]], "Si": [[9.867, 4.347, 2.914], [4.165, 6.594, 4.231], [6.457, 6.448, 5.771], [1.226, 4.536, 7.226], [5.321, 8.282, 3.05], [0.071, 10.272, 10.353], [1.084, 6.315, 8.817], [6.716, 3.817, 1.427], [0.94, 9.147, 7.33], [3.102, 6.954, 9.933], [10.766, 2.359, 7.115], [2.15, 10.0, 2.663], [8.516, 1.532, 4.925], [5.008, 8.512, 9.457], [7.092, 8.562, 8.37], [1.969, 2.666, 2.778], [9.504, 6.773, 0.293], [9.743, 2.088, 2.22], [10.3, 2.866, 10.028], [7.543, 10.756, 9.147], [9.05, 7.332, 8.947], [3.216, 2.32, 5.634], [2.155, 6.569, 2.397], [3.413, 3.771, 7.697], [8.151, 5.663, 1.952], [9.918, 8.556, 4.987], [5.826, 3.581, 4.621], [4.617, 0.978, 8.303], [4.521, 10.49, 3.389], [6.205, 8.699, 6.184], [1.488, 1.261, 8.382], [0.048, 5.074, 10.579], [0.979, 4.643, 1.782], [3.903, 5.739, 0.888], [3.992, 9.461, 6.782], [10.821, 8.63, 1.252], [4.574, 0.428, 5.538], [4.744, 7.999, 0.79], [7.447, 7.314, 3.486]]}}, "run_times": ["melt and quenches on learned NEPs in LAMMPS, and an anneal on PET-MAD-S 1.6, 6 runs (97 to 102 atoms): 2,373 to 4,286 s each on 4 vCPUs (AMD EPYC, Intel Xeon).", "r²SCAN+rVV10 relaxation in VASP, 6 runs (97 to 102 atoms): 365 to 1,028 s each on 16 vCPUs (AMD EPYC, Intel Xeon).", "r²SCAN response to a field in VASP, with no result, 3 runs: 54 to 5,569 s each on 16 vCPUs (AMD EPYC, Intel Xeon).", "r²SCAN+rVV10 elastic constants in VASP, 6 runs (97 to 102 atoms): 643 to 1,664 s each on 16 vCPUs (AMD EPYC, Intel Xeon).", "HSE06 levels in VASP, 4 runs (97 to 102 atoms): 66 to 119 s each on 16 vCPUs (AMD EPYC, Intel Xeon).", "r²SCAN optical spectrum in VASP, 4 runs (97 to 102 atoms): 328 to 395 s each on 16 vCPUs (AMD EPYC).", "r²SCAN response to a field in VASP (98 atoms): 1,397 s on 16 vCPUs (Intel Xeon).", "a step, with no result: 315 s on 16 vCPUs (AMD EPYC)."]}